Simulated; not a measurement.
{"formula": "Ba2PtGe", "space_group": "R3m", "property": "one free layer's structure and bands, and the energy to peel it off the crystal", "method": {"name": "r²SCAN+rVV10", "program": "dft", "known_error": "In our tests its exfoliation energies lay within the wide scatter of measurements for three crystals and 35% under the one measurement for a fourth, and of gapless layers only graphene has been compared, whose work function it put 0.3 eV too low."}, "notes": ["The layer's values leave out spin–orbit coupling.", "The layer was relaxed with about 14 Å of vacuum between its images, keeping its symmetry, and wasn't tested for distortions or unstable vibrations. Its cell is converged to about 0.3% by its stress, with any steps made between relaxations in fixed cells.", "The space group and the ground state are the bulk crystal's, as are the sizes of the errors in the later notes, though their warnings about the method hold for the layer too."], "caution": "Some of these results are doubtful; see the notes after them.", "structure": {"free_layer": {"layer_group_in_its_standard_setting": "p-6m2", "cell": {"a": 4.532, "b": 4.532, "gamma": 120.0}, "columns": ["element", "x", "y", "height_Å"], "atoms": [["Ba", 0.0, 0.0, -1.994], ["Ba", 0.0, 0.0, 1.994], ["Pt", 0.3333, 0.6667, 0.0], ["Ge", 0.6667, 0.3333, 0.0]], "relaxed_in": "r²SCAN+rVV10"}, "bulk_crystal": {"cell": {"a": 4.469, "c": 26.478}, "sites": [["Ba", "3a", 0, 0, 0], ["Ba", "3a", 0, 0, 0.1579], ["Pt", "3a", 0, 0, 0.4123], ["Ge", "3a", 0, 0, 0.7456]], "relaxed_in": "r²SCAN+rVV10", "starting_structure": "a calculated one from the Alexandria database"}}, "values": {"exfoliation_energy_meV_per_Å2": 29.7, "exfoliation_energy_meV_per_atom": 128, "layer_band_gap_eV": 0.0, "layer_work_function_eV": 2.57, "layer_magnetic_order": "none", "layer_thickness_between_outermost_nuclei_Å": 3.99, "layer_strain_when_freed_percent": 1.4, "layer_spacing_in_the_crystal_Å": 8.83, "shortest_contact_between_layers_Å": 5.31}, "ground_state": {"method": "r²SCAN+rVV10", "program": "dft", "energy_above_hull_meV_per_atom": 87, "magnetic_order": "none"}, "notes_on_the_results": {"notes": ["Those differ slightly, which adds to the error of any difference between the runs, and can by itself fail a check.", "The layer's bands touch or nearly do, so in this method any gap is under 0.05 eV.", "The shortest contact between the crystal's layers is Ba–Ba, which may be partly a chemical bond, unlike those in the van der Waals crystals of our tests."]}, "run_times": {"this_property": ["r²SCAN+rVV10 single point (4 atoms, 1,352 k-points): 65 s on 4 vCPUs (AMD EPYC).", "r²SCAN+rVV10 single point (4 atoms, 1,352 k-points): 31 s on 16 vCPUs (AMD EPYC).", "r²SCAN+rVV10 single point, 4 runs (4 atoms, cell with vacuum): from 23 s (144 k-points) to 87 s (169 k-points, spin-polarised) on 4 vCPUs (AMD EPYC), summing to 3.4 min.", "r²SCAN+rVV10 relaxation in a fixed cell, 3 runs (4 atoms, 169 k-points, spin-polarised, cell with vacuum): from 50 s (3 steps) to 57 s (4 steps) on 16 vCPUs (AMD EPYC), summing to 2.7 min.", "r²SCAN+rVV10 single point with band energies, 3 runs (4 atoms, 144 k-points, cell with vacuum): from 21 s (bands at 28 k-points) to 42 s (bands at 91 k-points) on 4 vCPUs (AMD EPYC), summing to 86 s.", "r²SCAN+rVV10 single point with band energies (4 atoms, 144 k-points, bands at 246 k-points, cell with vacuum): 25 s on 16 vCPUs (AMD EPYC).", "Together these used 82 vCPU-minutes."]}}